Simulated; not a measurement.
{"formula": "Mn3GaN", "space_group": "Pm-3m", "property": "surface energy and work function", "of": {"face": "(1 1 1)", "terminations": ["Mn3Ga, with N at 1.15 Å beneath it as cut", "N, with Mn3Ga at 1.15 Å beneath it as cut"]}, "method": {"name": "r²SCAN on a slab", "program": "dft", "known_error": "In our r²SCAN tests on four faces of Fe and Ni, work functions were 0.25 to 1.0 eV too low, and Fe's mean surface energy matched measurement; other magnets' are untested."}, "notes": ["The slab was started in the crystal's magnetic order, and no other was tried at the face.", "The surface stress is rough: in our test on one face of a metal, it went from 0.8 to 1.9 N/m with the mesh and the thickness.", "The moments are sizes, for each element's outermost atoms, however deep those lie. Each is within a sphere whose radius is about 0.4 of its atom's shortest bond, so a change in that bond at the face changes the value by that alone.", "The cut breaks 21.8 Mn–Ga (2.82 Å), 21.8 Mn–Mn (2.82 Å) and 10.9 Mn–N (1.99 Å) bonds per nm², for the two new faces together.", "The slab's two sides differ, so its energy and stress are their means, and any pair of numbers is in the order of the terminations.", "The slab is bare and stoichiometric. A learned potential (PET-OMat) chose its cut and starting positions, from which r²SCAN relaxed it, with its middle held. A reconstruction may have been missed, and no other thickness was tried.", "The remaining notes are on the crystal's structure and ground state.", "r²SCAN can give a metal moments that are too large, or that the real one lacks, and can choose the wrong order.", "r²SCAN's large moments on Mn made several metals' volumes over 5% too large in our tests."], "caution": "The crystal's structure or ground state is in some doubt; see the notes after the results.", "structure": {"cell": {"a": 3.985}, "sites": [["Mn", "3c", 0, 0.5, 0.5], ["Ga", "1a", 0, 0, 0], ["N", "1b", 0.5, 0.5, 0.5]], "relaxed_in": "r²SCAN", "starting_structure": "a measured one from the Crystallography Open Database", "slab": {"atoms": 25, "thickness_A": 11.5, "surface_cell": {"a": 5.63, "b": 5.64, "gamma": 60.0}}}, "values": {"mean_surface_energy_J_per_m2": 1.49, "work_function_eV": [4.36, 5.11], "mean_tensile_surface_stress_averaged_over_directions_N_per_m": 1.3, "outer_atoms_move_out_from_slab_middle_A": [{"Mn": -0.02, "Ga": 0.14}, {"N": -0.18}], "moment_within_spheres_of_topmost_atoms_μB": [{"Mn": 3.49}, {"Mn": 3.01}], "their_moment_within_spheres_in_the_crystal_μB": [{"Mn": 3.14}, {"Mn": 3.14}]}, "ground_state": {"method": "r²SCAN", "program": "dft", "energy_above_hull_meV_per_atom": 0, "magnetic_order": "ferrimagnetic"}, "notes_on_the_results": {"notes": ["Another cut of this face gives 1.47 J/m².", "The remaining notes are on the crystal's structure and ground state.", "Its volume ends 7% larger than in the measured structure from which it began, which is beyond the usual error.", "A non-collinear magnetic order, of which none was calculated, is likely to be lower."]}, "run_times": {"this_property": ["The learned potential PET-OMat, first guess at the structure, which DFT may not use (5 atoms): 9 s on 4 vCPUs (AMD EPYC).", "The learned potential PET-OMat, screening and relaxations of candidate slabs, 3 runs (at most 96 atoms): from 43 s (1 face) to 98 s (7 faces) on 16 vCPUs, summing to 3.2 min.", "r²SCAN relaxation in a fixed cell, 5 runs (spin-polarised, cell with vacuum): from 30 s (15 atoms, 100 k-points, 5 steps) to 3.2 min (50 atoms, 28 k-points, 6 steps) on 16 vCPUs (AMD EPYC), summing to 7.0 min.", "r²SCAN single point, 7 runs (spin-polarised): from 36 s (15 atoms, 196 k-points, cell with vacuum) to 3.4 min (50 atoms, 60 k-points, cell with vacuum) on 16 vCPUs (AMD EPYC), summing to 9.1 min.", "r²SCAN single point, 3 runs (5 atoms, spin-polarised): from 34 s (3,332 k-points) to 92 s (2,900 k-points) on 4 vCPUs (AMD EPYC), summing to 3.0 min.", "Together these used 5.3 vCPU-hours.", "These runs were for 5 cuts of its faces together."]}}